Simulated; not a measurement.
{"formula": "Zr3Co7Cu2", "space_group": "R-3m", "property": "plasma frequency and Fermi velocity", "method": {"name": "r²SCAN", "program": "The DFT code and BoltzTraP2 26.3.1", "known_error": "In our tests on 28 metals, its plasma frequencies missed the measured ones by 13% in the median and were mostly too high, most of all in the magnets Fe and FeSn, at 1.7 and 2.6 times the measured."}, "notes": ["BoltzTraP2 interpolated the bands from 2480 irreducible k-points. The sums over the Fermi surface are at 300 K, without spin–orbit coupling. The plasma frequency is Drude's, unscreened. All electrons are taken to have one mean free path λ, which isn't calculated. Correlations that make electrons heavier are left out.", "These are the figures of the magnetic order that is given, and can change much with that order.", "The remaining notes are on the crystal's structure and ground state.", "r²SCAN puts the magnetic metals Cr, Fe and Co too low in energy beside many of their compounds, so one that has been made can seem unstable, most of all where that element is among its competing phases.", "r²SCAN can give a metal moments that are too large, or that the real one lacks, and can choose the wrong order."], "structure": {"cell": {"a": 4.771, "c": 24.684}, "sites": [["Zr", "3a", 0, 0, 0], ["Zr", "6c", 0, 0, 0.1381], ["Co", "3b", 0, 0, 0.5], ["Co", "18h", 0.1659, 0.8341, 0.2506], ["Cu", "6c", 0, 0, 0.3336]], "relaxed_in": "r²SCAN", "starting_structure": "a calculated one from the Alexandria database"}, "values": {"plasma_frequency_eV": 2.91, "rms_fermi_velocity_1e5_m_per_s": 2.76, "resistivity_times_mean_free_path_1e-16_ohm_m2": 17.1, "lowest_plasma_frequency_eV": 2.4, "highest_plasma_frequency_eV": 3.13, "resistivity_times_mean_free_path_along_best_axis_1e-16_ohm_m2": 15.1, "resistivity_times_mean_free_path_along_worst_axis_1e-16_ohm_m2": 23.7, "spin_polarisation_of_current_percent": 18}, "ground_state": {"method": "r²SCAN", "program": "dft", "energy_above_hull_meV_per_atom": 60, "magnetic_order": "ferrimagnetic"}, "notes_on_the_results": {"notes": ["The plasma frequency is 3.13 eV in the ab plane and 2.40 along c, with a root mean square of 2.91.", "The resistivity times λ is 15.1 × 10⁻¹⁶ Ω m² in the ab plane and 23.7 along c, with a harmonic mean of 17.1.", "The mean plasma frequency is 2.23 eV for the majority spin and 1.87 eV for the minority spin, which add in squares. In these sums the two spins have 0.37 and 0.21 states per eV and atom, with root-mean-square velocities of 2.65 and 2.93 × 10⁵ m/s. With one relaxation time, the current's spin polarisation is 18%, in favour of the majority spin."]}, "run_times": {"this_property": ["r²SCAN single point with band energies, 18 runs (12 atoms, 578 k-points, spin-polarised): from 16 s (bands at 144 k-points) to 64 s (bands at 354 k-points) on 16 vCPUs, summing to 14 min.", "BoltzTraP2, band interpolation and Boltzmann transport, 5 runs (12 atoms, 18 bands): from 4 s (58 irreducible k-points) to 42 s (2,480 irreducible k-points) on 4 vCPUs (AMD EPYC), summing to 65 s.", "Together these used 3.7 vCPU-hours."]}}